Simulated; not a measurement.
{"formula": "MnPS3", "space_group": "C2/m", "property": "the gap and the moments in a hybrid functional", "method": {"name": "a hybrid functional, starting from the crystal as relaxed in r²SCAN+rVV10", "program": "dft", "settings": {"hybrid": "r2SCAN0"}, "run_in": "r²SCAN0", "as_run": ["The DFT code calculated the crystal as relaxed in r²SCAN+rVV10, with no atom moved and in its magnetic order, in r²SCAN0, which has 25% exact exchange at every range, with the rest of exchange and correlation from r²SCAN."], "in_general": "Bands and any moments are made self-consistent in the hybrid from the ground state's magnetic order, with atoms held and without spin–orbit coupling. The less a crystal screens, the more exact exchange it needs. In our tests against 125 nonmagnetic solids' measured gaps, HSE06 was mostly nearer where PBE0 gave under 5 eV, which averaged 0.5 too wide. PBE0 was nearer above. Beyond 6.5 eV both fell short. The DFT code gives the levels and the moments, and our own scripts find the band edges among them."}, "notes": ["The DFT code calculated the crystal as relaxed in r²SCAN+rVV10, with no atom moved and in its magnetic order, in r²SCAN0, which has 25% exact exchange at every range, with the rest of exchange and correlation from r²SCAN."], "structure": {"cell": {"a": 6.03, "b": 10.45, "c": 6.781, "beta": 107.02}, "sites": [["Mn", "4g", 0, 0.1673, 0], ["P", "4i", 0.4438, 0, 0.8305], ["S", "4i", 0.2558, 0, 0.248], ["S", "8j", 0.2449, 0.3373, 0.2497]], "relaxed_in": "r²SCAN+rVV10", "starting_structure": "a calculated one from the Materials Project"}, "values": {"band_gap_by_r²SCAN0_in_eV": 4.02}, "notes_on_the_results": {"notes": ["Band gap (r²SCAN0): 4.02 eV, indirect, from a point near k = (0.4, 1, −0.31) to a point near k = (0.65, 0, −0.39). The least direct gap is 4.07 eV, at a point near k = (0.33, 1, −0.33). r²SCAN+rVV10's own gap is 1.88 eV, and its least direct gap is 1.95 eV. Here k is in the reciprocal axes of the conventional cell.", "Moments in r²SCAN0: Mn 4.48 (4.33 before) μB, with a net moment of 0.00 μB per formula unit."]}, "run_times": {"this_calculation": ["r²SCAN0 single point with band energies (10 atoms, 36 k-points, bands at 6 k-points, spin-polarised): 37 s on 16 vCPUs (AMD EPYC)."]}}